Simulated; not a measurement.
{"formula": "LiBO2", "space_group": "P2_1/c", "property": "relaxed structure and ground state", "method": {"name": "PBE", "program": "VASP 6.6.1", "in_general": "The crystal is relaxed with density functional theory in VASP, a plane-wave PAW code, using PBE, a GGA functional, with spin. DFT starts from a learned potential's guess (PET-MAD or PET-OMat) where that lies near the starting structure, and from the starting structure too where the guess goes far. A few collinear magnetic orders are tried wherever a moment survives, and the relaxation keeps the starting symmetry unless such an order lowers it. All this is at 0 K, for perfectly ordered crystals, without zero-point energy, spin–orbit coupling, a Hubbard U or long-range dispersion forces. VASP gives the energies, forces and stresses, and our own optimiser moves the atoms and the cell, with the stress corrected for the finite cutoff."}, "structure": {"cell": {"a": 5.697, "b": 4.392, "c": 6.705, "beta": 109.65}, "sites": [["Li", "4e", 0.0599, 0.2162, 0.1446], ["B", "4e", 0.373, 0.681, 0.2206], ["O", "4e", 0.1385, 0.7211, 0.6657], ["O", "4e", 0.4124, 0.1384, 0.7327]], "relaxed_in": "PBE", "starting_structure": "a measured one from the Crystallography Open Database", "before_relaxation": {"space_group": "P2_1/c", "cell": {"a": 5.838, "b": 4.348, "c": 6.449, "beta": 115.12}, "sites": [["Li", "4e", 0.0678, 0.2131, 0.1563], ["B", "4e", 0.3767, 0.6735, 0.228], ["O", "4e", 0.1452, 0.7259, 0.6831], ["O", "4e", 0.4154, 0.145, 0.7408]]}}, "values": {"volume_Å3_per_atom": 9.87, "density_g_per_cm3": 2.09, "formation_energy_eV_per_atom": -2.386, "band_gap_eV": 5.25, "least_direct_gap_eV": 5.25, "magnetic_order": "none"}, "measured": ["Measured at an unlisted temperature: a = 5.838 Å, b = 4.348 Å, c = 6.449 Å and β = 115.12° (Zachariasen, Acta Crystallographica 17, 749, 1964; COD 2310701). The relaxed volume is 6.6% larger. In the measured cell, the relaxed fractional coordinates put every atom within 0.11 Å of its measured place."], "notes_on_the_results": {"notes": ["Relaxed LiBO₂: space group P2_1/c, 16 atoms in the primitive cell, 9.87 Å³ per atom, 2.09 g/cm³", "Neighbours: Li has 5 O (4 at 1.97 to 2.01 and 1 at 2.51 Å). B has 3 O (1 at 1.33, 1 at 1.40 and 1 at 1.42 Å). O1 has 1 B at 1.33 Å and 4 Li (3 at 1.97 to 2.01 and 1 at 2.51 Å). O2 has 2 B at 1.40 and 1.42 Å (133° apart) and 1 Li at 2.00 Å. The shortest Li–Li distance is 2.63 Å and Li–B 2.65 Å.", "Formation energy: −2.386 eV per atom, from bcc Li (space group Im-3m), α-rhombohedral B (space group R-3m) and O₂ molecules.", "Magnetism: no moments survive from a start with parallel spins.", "Band gap (PBE): 5.25 eV, direct, at Γ."]}, "run_times": {"this_calculation": ["VASP, PBE single point, 2 runs (16 atoms): 19 s (36 k-points, spin-polarised, light settings) and 27 s (120 k-points) on 32 vCPUs (AMD EPYC).", "The learned potential PET-OMat, finite-difference Hessian to precondition DFT's relaxation, 2 runs (16 atoms): 9 s each on 4 vCPUs (Intel Xeon).", "VASP, PBE relaxation, 2 runs (16 atoms, 36 k-points): 26 s (2 steps) and 64 s (7 steps) on 32 vCPUs (AMD EPYC).", "VASP, PBE single point with band energies (16 atoms, 60 k-points, bands at 140 k-points): 50 s on 32 vCPUs (AMD EPYC).", "Together these used 1.7 vCPU-hours."]}}